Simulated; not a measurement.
{"formula": "Ti4Fe5Zn", "space_group": "P4/mmm", "property": "magnetic ordering temperature, exchange couplings and magnons", "method": {"name": "r²SCAN linear response, with a classical Monte Carlo", "program": "The DFT code and UppASD 6.0.2"}, "notes": ["The spins are turned slightly, with all the electrons free to relax, and the energy is mapped on E = −Σ J e·e over pairs of unit vectors, so a positive J favours parallel spins.", "The Curie–Weiss temperature is much rougher than an ordering temperature, and can have the wrong sign where couplings compete.", "A coupling's neighbours are the number of such pairs that an atom of its first site has, on average.", "An element's sites are numbered as they come in the structure.", "The remaining notes are on the crystal's structure and ground state.", "r²SCAN puts the magnetic metals Cr, Fe and Co too low in energy beside many of their compounds, so one that has been made can seem unstable, most of all where that element is among its competing phases.", "r²SCAN can give a metal moments that are too large, or that the real one lacks, and can choose the wrong order."], "caution": "Some of these results are doubtful; see the notes after them.", "structure": {"cell": {"a": 3.03, "c": 14.663}, "sites": [["Ti", "2g", 0, 0, 0.1017], ["Ti", "2g", 0, 0, 0.305], ["Fe", "1c", 0.5, 0.5, 0], ["Fe", "2h", 0.5, 0.5, 0.2044], ["Fe", "2h", 0.5, 0.5, 0.4057], ["Zn", "1b", 0, 0, 0.5]], "relaxed_in": "r²SCAN", "starting_structure": "a calculated one from the Alexandria database"}, "values": {"curie_temperature_K": 1210, "mean_field_temperature_K": 1520, "curie_weiss_temperature_K": 1480, "model_keeps_the_order": true, "magnon_bandwidth_meV": 802, "spin_wave_stiffness_meV_Å2": 1740, "exchange_stiffness_pJ_per_m": 27, "mean_spins_with_what_they_induce_μB": {"Fe1": 1.69, "Fe2": 1.76, "Fe3": 1.77}, "chief_couplings": [{"pair": "Fe3–Fe3", "distance_Å": 2.76, "neighbours": 1, "J_meV": -37.8}, {"pair": "Fe3–Fe3", "distance_Å": 3.03, "neighbours": 4, "J_meV": 51.3}, {"pair": "Fe3–Fe3", "distance_Å": 4.1, "neighbours": 4, "J_meV": 16.6}, {"pair": "Fe2–Fe3", "distance_Å": 2.95, "neighbours": 1, "J_meV": 62.9}, {"pair": "Fe1–Fe2", "distance_Å": 3.0, "neighbours": 2, "J_meV": 36.2}, {"pair": "Fe1–Fe1", "distance_Å": 3.03, "neighbours": 4, "J_meV": 43.7}, {"pair": "Fe2–Fe2", "distance_Å": 3.03, "neighbours": 4, "J_meV": 47.0}, {"pair": "Fe1–Fe3", "distance_Å": 5.95, "neighbours": 2, "J_meV": 19.7}]}, "ground_state": {"method": "r²SCAN", "program": "dft", "energy_above_hull_meV_per_atom": 98, "magnetic_order": "ferrimagnetic"}, "notes_on_the_results": {"notes": ["In this calculation it is a metal. The moments on Ti1 (1.13 μB), Ti2 (1.12 μB) and Zn (0.13 μB) count as induced, and not as spins. Induced moments are by Hirshfeld's partitioning. The spins of Fe1 and Fe2 are given the atoms' own moments, by Hirshfeld's partitioning, since the DFT code's figure for the moment that turns with each is much smaller, or of the other sign. The magnons depend on that choice, and are rough.", "All of one atom's couplings add up to: Fe1 +406, Fe2 +421, Fe3 +334 meV. The model fades them out between 12 and 24 Å, and each sum is of the faded ones, though the chief couplings are given whole. Couplings that aren't listed change these sums markedly.", "In the model this order is stable against every small turn, so no spiral, canting or other order lies lower.", "The magnons are from linear spin-wave theory without anisotropy. Their stiffness is the geometric mean of three principal values that run from 1100 to 2200 meV Å². The stiffness is for the crystal's own net moment, which is 0.60 times the sum of the model's spins. The higher magnons would be broadened by the electrons' spin flips.", "The response is on a k-mesh of 648 points, with a smearing of 0.1 eV.", "A metal's distant couplings converge slowly. In our test on 142 metals of up to 16 atoms, by the force theorem, a k-mesh 1.5 times as fine, with the couplings faded out by 36 Å, changed the mean-field temperature by a median 1%. It changed those stiffnesses and magnon speeds that we would give as values by a median 3%, and one in ten by over 14%, and it reversed the order's stability against small turns in 9 of the metals."]}, "run_times": {"this_property": ["r²SCAN single point (10 atoms, 128 k-points, spin-polarised, light settings): 8 s on 4 vCPUs (AMD EPYC).", "r²SCAN single point with exchange couplings (10 atoms, 648 k-points, spin-polarised): 14 min on 8 vCPUs (Intel Xeon).", "UppASD, classical Heisenberg Monte Carlo temperature scan with the model's ground state and spin waves (5 spins and 5,344 couplings per cell, supercells of some thousands of spins): 15 min on 4 vCPUs (AMD EPYC).", "Together these used 2.8 vCPU-hours."]}}